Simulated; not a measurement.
{"material": "amorphous B₀.₆Ga₀.₄O₁.₅ on GaP", "family": "amorphous insulators on silicon, germanium and other cubic channels", "design": {"channel": "GaP", "host": "B", "guest": "Ga", "share": 0.4, "nitrogen": 0}, "what": "one periodic stack of amorphous B₀.₆Ga₀.₄O₁.₅ and GaP(001), with two interfaces", "formula": "Ga72B36O102P40", "method": "A stack is periodic, with two abrupt interfaces on GaP(001), and has no native oxide, interlayer, hydrogen or fixed charge. Both of the channel's faces end in Ga. The insulator has just enough extra anions to take the electrons of the faces' cut bonds. The insulator was melted and quenched between the faces by the learned potential PET-MAD, with every mass set to 25 u, under restraints that keep the channel whole, its back bonds free of anions, the anions apart and the film unpolarised. Then r²SCAN relaxed it for up to about eight steps at one k-point, with the channel's inner planes held, and lined up the two sides by the potentials at their atoms. The insulator's edges are medians over 6 cells of the glass alone, which PET-MAD quenched and r²SCAN relaxed. They are from PBE0 with 1/ε∞ of exact exchange, in one snapshot of PET-MAD's zero-point and 300 K vibrations. The channel's edges are HSE06's at r²SCAN's lattice, with the valence edge raised as spin–orbit coupling raises r²SCAN's. The code is our DFT code, but for the channel's lattice and spin–orbit shift and the glass's ε∞, which are VASP's.", "check_against_measurements": {"summary": "This method failed its check, against internal photoemission from one group on 12 channels and photoemission from seven groups on silicon. Between channels, a change in the insulator's conduction edge over the channel's valence edge was 0.68 eV off (root mean square), where 0.5 was allowed and predicting no change gives 0.70. A change of insulator was 0.69 eV off for electrons, against 0.64, and 0.87 for holes, against 0.92. Without silica, both were about twice as far off as predicting no change. Against internal photoemission, the conduction edges of insulators other than silica lay 0.5 eV too low on silicon, on average, and 0.5 eV too high on germanium. Barriers for holes were 0.7 eV too high on average, and Al₂O₃'s and HfO₂'s on silicon 0.9 to 2.3 eV too high. Nine of the alloy channels weren't compared, SiGe among them. The channel's gap, which the barrier for electrons subtracts, is unchecked, as are the density, the permittivity and the bonds.", "properties": {}}, "caveats": ["The potential feels no long-range field, and it sets where the ions near the interface end up, and so the interface's dipole. Melting eight pairs again in r²SCAN moved their mean barriers by up to 0.7 eV, and the standard errors leave that out.", "A stack has a gap if r²SCAN gives it over 0.3 eV at its one k-point. The others are averaged in, and the mean is unsound if they are the majority.", "By our own rule, a cell is partly crystallised if its cations' strongest Bragg peak is over half a perfect crystal's. Glassy ones have 0.15 to 0.4 of it, and some lie between.", "The hybrid's gaps of these glasses can miss those of real films by about 2 eV either way. Silica's is 9.9 eV against a measured 8.9 (Afanas'ev and Stesmans, 2000)."], "this_stack": {"electron_barrier_ev": 2.168, "hole_barrier_ev": 2.941, "r2scan_gap_at_one_k_point_ev": 2.364}, "mean_of_all_stacks": {"electron_barrier_ev": 1.492, "hole_barrier_ev": 3.618, "percent_with_a_gap": 100.0}, "partly_crystallised": false, "strongest_bragg_peak_of_the_cations": 0.141, "mean_atom_of_the_channel_faces": {"bonds_to_insulator_anions": 2.188, "bonds_to_insulator_cations": 0.188, "bonds_along_the_face": 0.0, "share_with_under_four_bonds": 0.0}, "largest_force_left_ev_angstrom": 0.055, "quench_ps": 14.4, "structure_from_learned_potential": {"lattice_angstrom": [[10.9, 0.0, 0.0], [0.0, 10.9, 0.0], [0.0, 0.0, 33.71]], "sites_fractional": [["Ga", 0.0078, 0.0081, 0.3986], ["Ga", 0.2379, 0.2337, 0.4051], ["Ga", 0.014, 0.5062, 0.4006], ["Ga", 0.2419, 0.7113, 0.4048], ["Ga", 0.4975, 0.0244, 0.4087], ["Ga", 0.7177, 0.2396, 0.4003], ["Ga", 0.4519, 0.5219, 0.4096], ["Ga", 0.74, 0.732, 0.402], ["P", 0.122, 0.3663, 0.3631], ["P", 0.3737, 0.127, 0.3622], ["P", 0.1295, 0.8647, 0.367], ["P", 0.3669, 0.6229, 0.3564], ["P", 0.6089, 0.3844, 0.3652], ["P", 0.8644, 0.1232, 0.3635], ["P", 0.6194, 0.8794, 0.3692], ["P", 0.875, 0.6202, 0.362], ["Ga", 0.9934, 0.2464, 0.3231], ["Ga", 0.2507, 0.9965, 0.3242], ["Ga", 0.0009, 0.7498, 0.3234], ["Ga", 0.2429, 0.4912, 0.3211], ["Ga", 0.5003, 0.2525, 0.3233], ["Ga", 0.7439, 0.9956, 0.3238], ["Ga", 0.5025, 0.754, 0.3235], ["Ga", 0.7438, 0.4924, 0.3237], ["P", 0.125, 0.125, 0.2829], ["P", 0.375, 0.375, 0.2829], ["P", 0.125, 0.625, 0.2829], ["P", 0.375, 0.875, 0.2829], ["P", 0.625, 0.125, 0.2829], ["P", 0.875, 0.375, 0.2829], ["P", 0.625, 0.625, 0.2829], ["P", 0.875, 0.875, 0.2829], ["Ga", 0.0, 0.0, 0.2425], ["Ga", 0.25, 0.25, 0.2425], ["Ga", 0.0, 0.5, 0.2425], ["Ga", 0.25, 0.75, 0.2425], ["Ga", 0.5, 0.0, 0.2425], ["Ga", 0.75, 0.25, 0.2425], ["Ga", 0.5, 0.5, 0.2425], ["Ga", 0.75, 0.75, 0.2425], ["P", 0.125, 0.375, 0.2021], ["P", 0.375, 0.125, 0.2021], ["P", 0.125, 0.875, 0.2021], ["P", 0.375, 0.625, 0.2021], ["P", 0.625, 0.375, 0.2021], ["P", 0.875, 0.125, 0.2021], ["P", 0.625, 0.875, 0.2021], ["P", 0.875, 0.625, 0.2021], ["Ga", 0.0, 0.25, 0.1617], ["Ga", 0.25, 0.0, 0.1617], ["Ga", 0.0, 0.75, 0.1617], ["Ga", 0.25, 0.5, 0.1617], ["Ga", 0.5, 0.25, 0.1617], ["Ga", 0.75, 0.0, 0.1617], ["Ga", 0.5, 0.75, 0.1617], ["Ga", 0.75, 0.5, 0.1617], ["P", 0.125, 0.125, 0.1213], ["P", 0.375, 0.375, 0.1213], ["P", 0.125, 0.625, 0.1213], ["P", 0.375, 0.875, 0.1213], ["P", 0.625, 0.125, 0.1213], ["P", 0.875, 0.375, 0.1213], ["P", 0.625, 0.625, 0.1213], ["P", 0.875, 0.875, 0.1213], ["Ga", 0.9996, 0.0053, 0.0811], ["Ga", 0.2573, 0.2434, 0.0811], ["Ga", 0.0063, 0.4977, 0.0827], ["Ga", 0.259, 0.744, 0.0805], ["Ga", 0.5026, 0.998, 0.0779], ["Ga", 0.7504, 0.2477, 0.0806], ["Ga", 0.502, 0.4989, 0.0796], ["Ga", 0.7498, 0.7525, 0.0817], ["P", 0.1352, 0.3745, 0.0435], ["P", 0.3809, 0.1285, 0.0371], ["P", 0.1367, 0.8823, 0.0447], ["P", 0.3849, 0.6247, 0.0364], ["P", 0.6321, 0.3741, 0.0397], ["P", 0.8773, 0.1303, 0.038], ["P", 0.634, 0.872, 0.0371], ["P", 0.8813, 0.625, 0.0449], ["Ga", 0.9907, 0.2821, 0.0032], ["Ga", 0.2562, 0.9962, 0.999], ["Ga", 0.9993, 0.7644, 0.0116], ["Ga", 0.2654, 0.4793, 0.9994], ["Ga", 0.5058, 0.2585, 0.9963], ["Ga", 0.7714, 0.9857, 0.9968], ["Ga", 0.5513, 0.7151, 0.9958], ["Ga", 0.7597, 0.5063, 0.0025], ["O", 0.1113, 0.7051, 0.5841], ["O", 0.1523, 0.9531, 0.7507], ["O", 0.6475, 0.6838, 0.5497], ["B", 0.3883, 0.3322, 0.6166], ["O", 0.9242, 0.457, 0.4469], ["B", 0.5697, 0.5857, 0.5468], ["O", 0.8253, 0.3439, 0.7163], ["Ga", 0.0189, 0.9669, 0.8747], ["O", 0.0642, 0.245, 0.9568], ["B", 0.0934, 0.1336, 0.9416], ["B", 0.7681, 0.8782, 0.6059], ["O", 0.2833, 0.4088, 0.7074], ["O", 0.3195, 0.5403, 0.9465], ["B", 0.3415, 0.6442, 0.5386], ["O", 0.1049, 0.1298, 0.4202], ["B", 0.9711, 0.3254, 0.817], ["O", 0.1075, 0.4826, 0.7346], ["O", 0.6065, 0.1422, 0.4293], ["O", 0.2056, 0.0123, 0.4822], ["O", 0.7142, 0.5419, 0.4837], ["O", 0.9913, 0.2648, 0.473], ["O", 0.7416, 0.0502, 0.9494], ["O", 0.0953, 0.4192, 0.6396], ["Ga", 0.0851, 0.5908, 0.5447], ["O", 0.8807, 0.2915, 0.5804], ["O", 0.1356, 0.6369, 0.7968], ["O", 0.9303, 0.6441, 0.857], ["O", 0.051, 0.7564, 0.9574], ["O", 0.0753, 0.1153, 0.5952], ["B", 0.0131, 0.4985, 0.7669], ["B", 0.628, 0.9222, 0.6663], ["O", 0.4008, 0.3062, 0.5773], ["O", 0.7311, 0.2566, 0.6308], ["Ga", 0.8421, 0.998, 0.5351], ["O", 0.3736, 0.895, 0.9795], ["B", 0.939, 0.103, 0.8078], ["B", 0.99, 0.4965, 0.9548], ["O", 0.5296, 0.462, 0.4552], ["O", 0.5092, 0.4212, 0.8378], ["O", 0.5554, 0.2731, 0.6999], ["O", 0.3259, 0.7007, 0.8149], ["O", 0.5773, 0.5018, 0.7094], ["B", 0.2353, 0.4815, 0.737], ["Ga", 0.1902, 0.6563, 0.9345], ["O", 0.029, 0.415, 0.7962], ["Ga", 0.0623, 0.1036, 0.4763], ["O", 0.1303, 0.891, 0.8459], ["O", 0.6275, 0.6222, 0.4234], ["O", 0.2918, 0.7833, 0.9238], ["O", 0.9736, 0.0122, 0.7843], ["O", 0.5233, 0.8367, 0.86], ["O", 0.9092, 0.4277, 0.9789], ["Ga", 0.8625, 0.7169, 0.7716], ["Ga", 0.1472, 0.9935, 0.6243], ["O", 0.0244, 0.6788, 0.6721], ["Ga", 0.9859, 0.3958, 0.6019], ["B", 0.6571, 0.8546, 0.7555], ["O", 0.9775, 0.8207, 0.7524], ["Ga", 0.9767, 0.703, 0.622], ["B", 0.0338, 0.9259, 0.7624], ["Ga", 0.6687, 0.3689, 0.7303], ["O", 0.3945, 0.9688, 0.4478], ["O", 0.2531, 0.3844, 0.5025], ["O", 0.2326, 0.62, 0.5154], ["B", 0.6272, 0.5421, 0.4558], ["O", 0.1553, 0.2191, 0.5371], ["O", 0.5983, 0.2158, 0.9553], ["O", 0.3052, 0.542, 0.7636], ["O", 0.7442, 0.6967, 0.8888], ["B", 0.2265, 0.8911, 0.7249], ["O", 0.8401, 0.7731, 0.597], ["B", 0.8918, 0.2389, 0.7141], ["B", 0.4366, 0.8347, 0.7093], ["O", 0.384, 0.3623, 0.973], ["Ga", 0.449, 0.4081, 0.6868], ["Ga", 0.2477, 0.5316, 0.4657], ["O", 0.4423, 0.4317, 0.6338], ["O", 0.122, 0.6252, 0.8848], ["O", 0.3203, 0.3998, 0.4302], ["B", 0.3582, 0.1277, 0.6446], ["Ga", 0.9047, 0.207, 0.8856], ["O", 0.7119, 0.7447, 0.7406], ["Ga", 0.4962, 0.7464, 0.8174], ["O", 0.3255, 0.252, 0.6416], ["O", 0.9544, 0.9598, 0.45], ["O", 0.4382, 0.4017, 0.904], ["B", 0.2575, 0.6255, 0.7901], ["O", 0.6156, 0.4768, 0.5586], ["Ga", 0.8644, 0.6012, 0.4737], ["Ga", 0.5685, 0.6424, 0.7386], ["O", 0.6582, 0.6041, 0.9755], ["O", 0.86, 0.7546, 0.446], ["O", 0.0448, 0.114, 0.9038], ["Ga", 0.8002, 0.6342, 0.5636], ["B", 0.7494, 0.0403, 0.7177], ["O", 0.6842, 0.2269, 0.5618], ["B", 0.8998, 0.33, 0.4589], ["B", 0.0741, 0.1372, 0.5566], ["B", 0.3843, 0.8208, 0.9476], ["O", 0.3491, 0.9134, 0.7233], ["O", 0.3255, 0.7166, 0.5704], ["O", 0.4345, 0.7128, 0.7168], ["O", 0.8349, 0.1264, 0.7217], ["B", 0.8107, 0.6959, 0.8553], ["O", 0.2216, 0.897, 0.587], ["O", 0.0456, 0.8777, 0.6488], ["O", 0.0135, 0.2383, 0.7046], ["O", 0.74, 0.0505, 0.4974], ["O", 0.5342, 0.8815, 0.6875], ["O", 0.7795, 0.2894, 0.452], ["O", 0.4975, 0.5963, 0.8784], ["B", 0.8991, 0.8616, 0.4693], ["O", 0.7839, 0.9808, 0.5851], ["O", 0.7176, 0.963, 0.7474], ["O", 0.3533, 0.6461, 0.4422], ["O", 0.9356, 0.2223, 0.7956], ["O", 0.3218, 0.1753, 0.4532], ["O", 0.6825, 0.8629, 0.6357], ["O", 0.9341, 0.8768, 0.9099], ["O", 0.4509, 0.5927, 0.5296], ["Ga", 0.5826, 0.731, 0.8958], ["O", 0.5256, 0.2617, 0.5028], ["B", 0.5638, 0.4658, 0.804], ["O", 0.9133, 0.5641, 0.7597], ["B", 0.0823, 0.789, 0.6767], ["O", 0.158, 0.0431, 0.9585], ["B", 0.7026, 0.166, 0.9398], ["O", 0.6887, 0.033, 0.6801], ["O", 0.5049, 0.7714, 0.9448], ["B", 0.9951, 0.5968, 0.887], ["O", 0.7702, 0.2347, 0.9137], ["O", 0.1228, 0.6007, 0.4314], ["Ga", 0.6624, 0.1813, 0.4824], ["O", 0.5521, 0.5916, 0.7925], ["O", 0.916, 0.5556, 0.5965], ["O", 0.892, 0.8688, 0.9808], ["O", 0.8852, 0.8539, 0.5083], ["O", 0.5516, 0.8434, 0.7752], ["O", 0.9594, 0.3351, 0.8568], ["O", 0.781, 0.7402, 0.8188], ["Ga", 0.1039, 0.3669, 0.6888], ["B", 0.7645, 0.2568, 0.5917], ["O", 0.9475, 0.5338, 0.9186], ["O", 0.479, 0.0964, 0.6387], ["O", 0.2709, 0.0464, 0.6547], ["B", 0.1721, 0.3409, 0.5319], ["B", 0.3864, 0.4352, 0.9382], ["Ga", 0.5504, 0.3233, 0.5554], ["B", 0.2206, 0.7793, 0.5813], ["Ga", 0.609, 0.1809, 0.6566], ["B", 0.4831, 0.4769, 0.8733], ["O", 0.6291, 0.3865, 0.7819], ["O", 0.9306, 0.6115, 0.5228], ["O", 0.9973, 0.0783, 0.5292], ["O", 0.102, 0.424, 0.554], ["B", 0.3069, 0.0463, 0.4625], ["O", 0.105, 0.5322, 0.9675], ["Ga", 0.162, 0.7343, 0.8411], ["O", 0.1804, 0.801, 0.7007], ["B", 0.9584, 0.8393, 0.9459], ["Ga", 0.3948, 0.3161, 0.4741], ["O", 0.9093, 0.0736, 0.8471]]}, "structure_after_r2scan": {"lattice_angstrom": [[10.9, 0.0, 0.0], [0.0, 10.9, 0.0], [0.0, 0.0, 33.71]], "sites_fractional": [["Ga", 0.9972, 0.0089, 0.3993], ["Ga", 0.2264, 0.2215, 0.4021], ["Ga", 0.014, 0.5101, 0.401], ["Ga", 0.2331, 0.724, 0.4057], ["Ga", 0.4928, 0.0294, 0.4087], ["Ga", 0.7139, 0.2461, 0.3992], ["Ga", 0.442, 0.5487, 0.4181], ["Ga", 0.7415, 0.7407, 0.4013], ["P", 0.1238, 0.3704, 0.3641], ["P", 0.3715, 0.1268, 0.3608], ["P", 0.1225, 0.8693, 0.3669], ["P", 0.3657, 0.6283, 0.3597], ["P", 0.6053, 0.3907, 0.3652], ["P", 0.8604, 0.1274, 0.3634], ["P", 0.6183, 0.8851, 0.369], ["P", 0.8728, 0.621, 0.3621], ["Ga", 0.9944, 0.2481, 0.3233], ["Ga", 0.2486, 0.9953, 0.3235], ["Ga", 0.9993, 0.7487, 0.3232], ["Ga", 0.2477, 0.495, 0.3222], ["Ga", 0.5024, 0.2555, 0.3233], ["Ga", 0.7435, 0.9973, 0.3233], ["Ga", 0.5021, 0.7541, 0.3243], ["Ga", 0.7426, 0.4917, 0.3235], ["P", 0.125, 0.125, 0.2829], ["P", 0.375, 0.375, 0.2829], ["P", 0.125, 0.625, 0.2829], ["P", 0.375, 0.875, 0.2829], ["P", 0.625, 0.125, 0.2829], ["P", 0.875, 0.375, 0.2829], ["P", 0.625, 0.625, 0.2829], ["P", 0.875, 0.875, 0.2829], ["Ga", 0.0, 0.0, 0.2425], ["Ga", 0.25, 0.25, 0.2425], ["Ga", 0.0, 0.5, 0.2425], ["Ga", 0.25, 0.75, 0.2425], ["Ga", 0.5, 0.0, 0.2425], ["Ga", 0.75, 0.25, 0.2425], ["Ga", 0.5, 0.5, 0.2425], ["Ga", 0.75, 0.75, 0.2425], ["P", 0.125, 0.375, 0.2021], ["P", 0.375, 0.125, 0.2021], ["P", 0.125, 0.875, 0.2021], ["P", 0.375, 0.625, 0.2021], ["P", 0.625, 0.375, 0.2021], ["P", 0.875, 0.125, 0.2021], ["P", 0.625, 0.875, 0.2021], ["P", 0.875, 0.625, 0.2021], ["Ga", 0.0, 0.25, 0.1617], ["Ga", 0.25, 0.0, 0.1617], ["Ga", 0.0, 0.75, 0.1617], ["Ga", 0.25, 0.5, 0.1617], ["Ga", 0.5, 0.25, 0.1617], ["Ga", 0.75, 0.0, 0.1617], ["Ga", 0.5, 0.75, 0.1617], ["Ga", 0.75, 0.5, 0.1617], ["P", 0.125, 0.125, 0.1213], ["P", 0.375, 0.375, 0.1213], ["P", 0.125, 0.625, 0.1213], ["P", 0.375, 0.875, 0.1213], ["P", 0.625, 0.125, 0.1213], ["P", 0.875, 0.375, 0.1213], ["P", 0.625, 0.625, 0.1213], ["P", 0.875, 0.875, 0.1213], ["Ga", 0.9997, 0.0044, 0.081], ["Ga", 0.2552, 0.2449, 0.0813], ["Ga", 0.0042, 0.4992, 0.0828], ["Ga", 0.2578, 0.7453, 0.0805], ["Ga", 0.4999, 0.9986, 0.078], ["Ga", 0.7502, 0.2476, 0.0809], ["Ga", 0.5008, 0.4995, 0.0797], ["Ga", 0.7483, 0.7538, 0.0813], ["P", 0.1314, 0.3752, 0.0437], ["P", 0.3761, 0.1285, 0.0374], ["P", 0.1348, 0.8811, 0.0439], ["P", 0.3823, 0.6253, 0.0364], ["P", 0.6297, 0.3729, 0.0403], ["P", 0.8765, 0.1298, 0.0383], ["P", 0.63, 0.8728, 0.0369], ["P", 0.8784, 0.6246, 0.0447], ["Ga", 0.9872, 0.2825, 0.0032], ["Ga", 0.2515, 0.9972, 0.9982], ["Ga", 0.996, 0.7632, 0.0109], ["Ga", 0.2605, 0.4803, 0.0002], ["Ga", 0.5015, 0.2582, 0.9976], ["Ga", 0.7677, 0.9877, 0.9972], ["Ga", 0.5477, 0.7149, 0.9958], ["Ga", 0.7551, 0.5049, 0.003], ["O", 0.0957, 0.7105, 0.588], ["O", 0.1261, 0.9581, 0.7489], ["O", 0.6317, 0.6919, 0.5477], ["B", 0.3594, 0.3299, 0.6163], ["O", 0.927, 0.4597, 0.4474], ["B", 0.552, 0.5951, 0.5464], ["O", 0.8101, 0.34, 0.7181], ["Ga", 0.9977, 0.9661, 0.8762], ["O", 0.0639, 0.2457, 0.9574], ["B", 0.0834, 0.1318, 0.9423], ["B", 0.7453, 0.885, 0.6053], ["O", 0.2608, 0.4039, 0.7077], ["O", 0.3074, 0.5355, 0.9466], ["B", 0.3228, 0.6578, 0.5414], ["O", 0.0948, 0.1298, 0.4199], ["B", 0.952, 0.3237, 0.8164], ["O", 0.0805, 0.4728, 0.7335], ["O", 0.5987, 0.1514, 0.428], ["O", 0.1981, 0.0244, 0.4833], ["O", 0.7239, 0.5574, 0.4838], ["O", 0.9786, 0.2641, 0.4739], ["O", 0.7475, 0.0563, 0.9498], ["O", 0.0604, 0.4249, 0.6411], ["Ga", 0.0676, 0.5934, 0.5495], ["O", 0.8402, 0.304, 0.5822], ["O", 0.1057, 0.6443, 0.7944], ["O", 0.9183, 0.6466, 0.8576], ["O", 0.0401, 0.7567, 0.9561], ["O", 0.0422, 0.1242, 0.5977], ["B", 0.9807, 0.4957, 0.7631], ["B", 0.6029, 0.9198, 0.6666], ["O", 0.3689, 0.3208, 0.5761], ["O", 0.7188, 0.2509, 0.639], ["Ga", 0.8201, 0.0099, 0.5355], ["O", 0.3753, 0.9035, 0.979], ["B", 0.9223, 0.0992, 0.8089], ["B", 0.9796, 0.4957, 0.955], ["O", 0.5355, 0.4836, 0.4582], ["O", 0.5111, 0.4217, 0.8408], ["O", 0.5357, 0.2712, 0.7047], ["O", 0.2973, 0.6996, 0.8142], ["O", 0.5561, 0.5013, 0.7109], ["B", 0.2083, 0.4768, 0.7364], ["Ga", 0.1793, 0.6536, 0.9343], ["O", 0.9899, 0.4221, 0.7951], ["Ga", 0.0495, 0.1063, 0.4779], ["O", 0.1116, 0.8902, 0.8485], ["O", 0.6263, 0.6441, 0.4256], ["O", 0.2801, 0.7825, 0.928], ["O", 0.9488, 0.0018, 0.7867], ["O", 0.5037, 0.8373, 0.8598], ["O", 0.9014, 0.4244, 0.9793], ["Ga", 0.842, 0.7201, 0.7677], ["Ga", 0.1142, 0.001, 0.6266], ["O", 0.9916, 0.6846, 0.6731], ["Ga", 0.9551, 0.4002, 0.6022], ["B", 0.6296, 0.8531, 0.757], ["O", 0.9475, 0.8294, 0.7457], ["Ga", 0.952, 0.7103, 0.6224], ["B", 0.0072, 0.9289, 0.7597], ["Ga", 0.6537, 0.3706, 0.7316], ["O", 0.3844, 0.9791, 0.4472], ["O", 0.2285, 0.3878, 0.5061], ["O", 0.214, 0.6269, 0.5192], ["B", 0.6325, 0.5609, 0.4572], ["O", 0.134, 0.2209, 0.5401], ["O", 0.5892, 0.2061, 0.9569], ["O", 0.2747, 0.5409, 0.7632], ["O", 0.7228, 0.6856, 0.8854], ["B", 0.2012, 0.8938, 0.7236], ["O", 0.8202, 0.7823, 0.5956], ["B", 0.8697, 0.2313, 0.7141], ["B", 0.4106, 0.8312, 0.7088], ["O", 0.3818, 0.3653, 0.9752], ["Ga", 0.4293, 0.4039, 0.6902], ["Ga", 0.2354, 0.5519, 0.4689], ["O", 0.4297, 0.412, 0.6368], ["O", 0.1083, 0.6227, 0.8849], ["O", 0.3156, 0.4299, 0.4378], ["B", 0.3246, 0.1323, 0.6455], ["Ga", 0.8913, 0.2087, 0.8863], ["O", 0.6854, 0.7457, 0.7406], ["Ga", 0.4655, 0.7438, 0.8187], ["O", 0.2826, 0.2511, 0.6373], ["O", 0.9456, 0.9696, 0.4518], ["O", 0.4397, 0.4027, 0.9065], ["B", 0.2276, 0.6277, 0.7887], ["O", 0.5945, 0.4844, 0.5573], ["Ga", 0.8739, 0.6104, 0.4714], ["Ga", 0.5431, 0.6424, 0.7399], ["O", 0.6537, 0.603, 0.9762], ["O", 0.8634, 0.765, 0.4445], ["O", 0.0258, 0.1113, 0.9059], ["Ga", 0.7892, 0.6515, 0.5581], ["B", 0.7215, 0.0373, 0.7196], ["O", 0.6384, 0.2294, 0.5739], ["B", 0.8922, 0.3345, 0.4589], ["B", 0.0514, 0.1402, 0.5588], ["B", 0.3776, 0.821, 0.949], ["O", 0.3247, 0.9118, 0.723], ["O", 0.3067, 0.7355, 0.5718], ["O", 0.4088, 0.7102, 0.7176], ["O", 0.8089, 0.122, 0.7231], ["B", 0.7961, 0.6921, 0.8533], ["O", 0.1891, 0.9102, 0.5876], ["O", 0.0131, 0.8839, 0.6502], ["O", 0.9903, 0.2254, 0.7028], ["O", 0.7254, 0.0813, 0.4998], ["O", 0.5057, 0.8738, 0.6848], ["O", 0.7707, 0.3019, 0.4506], ["O", 0.4652, 0.6005, 0.8776], ["B", 0.8852, 0.871, 0.4695], ["O", 0.7581, 0.9886, 0.5848], ["O", 0.6878, 0.9628, 0.7498], ["O", 0.3399, 0.6731, 0.4462], ["O", 0.9272, 0.2169, 0.7952], ["O", 0.3108, 0.1855, 0.4511], ["O", 0.6611, 0.867, 0.6353], ["O", 0.9123, 0.8723, 0.9103], ["O", 0.4307, 0.6062, 0.5315], ["Ga", 0.5644, 0.7284, 0.8943], ["O", 0.5054, 0.2749, 0.5033], ["B", 0.5555, 0.4692, 0.8059], ["O", 0.888, 0.5679, 0.7534], ["B", 0.0503, 0.7945, 0.6779], ["O", 0.1473, 0.0395, 0.9586], ["B", 0.6971, 0.1682, 0.9407], ["O", 0.659, 0.0292, 0.6825], ["O", 0.4965, 0.7675, 0.9449], ["B", 0.9812, 0.596, 0.8877], ["O", 0.7585, 0.2428, 0.9146], ["O", 0.1133, 0.6135, 0.432], ["Ga", 0.6429, 0.2019, 0.4802], ["O", 0.528, 0.5912, 0.7937], ["O", 0.9007, 0.5659, 0.5927], ["O", 0.884, 0.8671, 0.9819], ["O", 0.8512, 0.8656, 0.5071], ["O", 0.5235, 0.8386, 0.7759], ["O", 0.948, 0.3327, 0.8563], ["O", 0.7718, 0.7386, 0.8168], ["Ga", 0.0778, 0.3568, 0.6878], ["B", 0.7322, 0.2614, 0.5987], ["O", 0.9338, 0.5323, 0.9191], ["O", 0.448, 0.108, 0.642], ["O", 0.2412, 0.0478, 0.6569], ["B", 0.1503, 0.3429, 0.5351], ["B", 0.3815, 0.4351, 0.9399], ["Ga", 0.5239, 0.3342, 0.5569], ["B", 0.1979, 0.792, 0.583], ["Ga", 0.5835, 0.1824, 0.6598], ["B", 0.4729, 0.4787, 0.8747], ["O", 0.6258, 0.3955, 0.7835], ["O", 0.9291, 0.6337, 0.5213], ["O", 0.9817, 0.0769, 0.5306], ["O", 0.0771, 0.4249, 0.5565], ["B", 0.2972, 0.0561, 0.4621], ["O", 0.0925, 0.5338, 0.968], ["Ga", 0.1317, 0.7332, 0.8404], ["O", 0.1549, 0.8047, 0.6993], ["B", 0.9449, 0.8372, 0.9461], ["Ga", 0.3648, 0.3226, 0.4781], ["O", 0.8911, 0.075, 0.8483]]}, "definitions": "The barrier for holes is the channel's valence edge less the insulator's, and that for electrons is the insulator's conduction edge less the channel's. By our own rule, the glass's valence edge passes over one filled level for every 20 anions, which in oxides usually puts it 0.2 to 0.7 eV under the highest, and with nitrogen can put it further. Its conduction edge passes over up to as many empty levels that are spread over fewer than ten atoms.", "run_times": ["r²SCAN and HSE06 on the channel's crystal in our DFT code (8 atoms): 15 s on 16 vCPUs (AMD EPYC).", "melt, quench and vibrations of the glass with PET-MAD, 6 runs (125 atoms): 2,158 to 3,386 s each on 4 vCPUs (AMD EPYC).", "r²SCAN relaxation of the glass in our DFT code, 6 runs (125 atoms): 205 to 811 s each on 16 vCPUs (AMD EPYC, Intel Xeon).", "levels of the glass in our DFT code, once with HSE06 and twice with dielectric-dependent PBE0, 6 runs (125 atoms): 286 to 542 s each on 16 vCPUs (AMD EPYC).", "melt and quench of the insulator on the channel with PET-MAD, 10 runs (250 atoms): 810 to 1,609 s each on 16 vCPUs (AMD EPYC, Intel Xeon).", "r²SCAN relaxation of the stack in our DFT code, 10 runs (250 atoms): 189 to 366 s each on 16 vCPUs (AMD EPYC, Intel Xeon)."]}